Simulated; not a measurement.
{"formula": "Cs3Ge2I4Br3", "space_group": "Immm", "property": "relaxed structure and formation energy", "method": {"name": "r²SCAN+rVV10", "program": "dft"}, "notes": ["A learned potential took the relaxation's first steps, and DFT finished it. No distortion of lower symmetry was looked for, except any that an order of spins or orbitals brings, so the crystal may be unstable against one.", "The values with spin–orbit coupling rest on a further run, with no atom moved. All the others leave it out.", "The hull is built from a list of measured and predicted phases of these elements, in the same method. Most of those were relaxed by a learned potential and then loosely by DFT, which in a few left the potential's cell as it was.", "A label such as Cs1 counts that element's sites, in the structure's order.", "Our list of phases has no other structure of this formula, so none was compared."], "caution": "Some of these results are doubtful; see the notes after them.", "values": {"formation_energy_eV_per_atom": -1.192, "energy_above_hull_meV_per_atom": 16, "cohesive_energy_eV_per_atom": 2.92, "band_gap_eV": 0.92, "gap_is_direct": true, "least_direct_gap_eV": 0.92, "density_g_per_cm3": 4.44, "volume_Å3_per_atom": 40.21, "magnetic_order": "none", "formation_energy_with_spin_orbit_eV_per_atom": -1.183, "band_gap_with_spin_orbit_eV": 0.85, "least_direct_gap_with_spin_orbit_eV": 0.85, "dimensions_of_bonding": 3, "is_polar": false, "nearest_neighbours_Å": {"Ge–Br": 2.77, "Ge–I": 2.92, "Cs–I": 3.81}, "neighbours": {"Cs1": "4 I at 3.87 Å and 8 Br at 4.02 Å [CsI₄Br₈ cuboctahedron]", "Cs2": "7 I (1 at 3.81, 2 at 3.82 and 4 at 4.05 Å) and 2 Br at 3.89 Å", "Ge": "3 Br (2 at 2.77 and 1 at 2.81 Å) and 3 I (2 at 2.92 and 1 at 2.98 Å) [GeBr₃I₃ octahedron]", "I1": "1 Ge at 2.98 Å and 5 Cs (1 at 3.81 and 4 at 4.05 Å)", "I2": "2 Ge at 2.92 Å (176° apart) and 4 Cs (2 at 3.82 and 2 at 3.87 Å)", "Br1 and Br2": "2 Ge at 2.77 to 2.81 Å (178 to 180° apart) and 4 Cs at 3.89 to 4.02 Å"}, "lowest_mixture_of_other_formulas": [{"formula": "Cs2GeI2Br2", "space_group": "I4/mmm", "share_of_atoms": 0.583, "formation_energy_eV_per_atom": -1.333, "structure_is_from": "our own calculations"}, {"formula": "CsGeI3", "space_group": "R3m", "share_of_atoms": 0.278, "formation_energy_eV_per_atom": -0.933, "structure_is_from": "the Materials Project"}, {"formula": "CsGeBr3", "space_group": "R3m", "share_of_atoms": 0.139, "formation_energy_eV_per_atom": -1.239, "structure_is_from": "the Materials Project"}], "energy_above_that_mixture_meV_per_atom": 16}, "structure": {"cell": {"a": 5.54, "b": 5.829, "c": 29.884}, "sites": [["Cs", "2a", 0, 0, 0], ["Cs", "4i", 0, 0, 0.1786], ["Ge", "4i", 0, 0, 0.4059], ["I", "4i", 0, 0, 0.3062], ["I", "4j", 0.5, 0, 0.0906], ["Br", "2c", 0.5, 0.5, 0], ["Br", "4j", 0.5, 0, 0.4075]], "relaxed_in": "r²SCAN+rVV10", "before_relaxation": {"source": "a calculated one from the Alexandria database", "space_group": "Imm2", "cell": {"a": 5.654, "b": 30.602, "c": 6.015}, "sites": [["Cs", "2a", 0, 0, 0], ["Cs", "4d", 0, 0.179, 0.027], ["Ge", "4d", 0, 0.4063, 0.015], ["I", "4d", 0, 0.3079, 0.027], ["I", "4d", 0, 0.4092, 0.5441], ["Br", "2b", 0, 0.5, 0.0378], ["Br", "4d", 0, 0.0932, 0.5365]]}}, "notes_on_the_results": {"notes": ["The crystal's relaxation began in space group Imm2 with 12 atoms in the primitive cell, and ended within 0.03 Å of the higher symmetry of space group Immm.", "Through its 3 I and 3 Br, Ge shares corners with 5 Ge (Ge–Br/I–Ge 176 to 180°). That count leaves out Cs.", "The formation energy is relative to bcc Cs, diamond Ge, solid I₂ and solid Br₂.", "No moments survive from a start with parallel spins.", "The band gap is direct, at the zone-boundary point k = (0.5, 0.5, 0). Here k is in the reciprocal axes of the conventional cell.", "At its size, the gap in r²SCAN+rVV10 is typically 20 to 40% too narrow, by our tests, and can be under half the real one."], "on_the_method": {"known_error": "On compounds with a large volume per atom in our tests, it missed measured formation enthalpies by 0.06 eV per atom and volumes by 1.7% on average. Its competing phases and elements may have used any of our builds. Put on one zero, their energies agreed within 0.13 meV per atom in nine of ten, but about one magnetic run in fifty ended in another state."}}, "run_times": {"relaxation_and_ground_state": ["The learned potential PET-MAD, first guess at the structure, which DFT may not use (12 atoms): 14 s on 4 vCPUs (AMD EPYC).", "r²SCAN+rVV10 single point, 2 runs (12 atoms): 9 s (24 k-points) and 55 s (25 k-points, spin-polarised) on 4 vCPUs (Intel Xeon).", "r²SCAN+rVV10 relaxation, 2 runs (12 atoms): 14 s (80 k-points, 4 steps) and 17 s (25 k-points, 8 steps) on 16 vCPUs (Intel Xeon).", "r²SCAN+rVV10 single point with band energies (12 atoms, 25 k-points, bands at 42 k-points): 15 s on 16 vCPUs (Intel Xeon).", "r²SCAN+rVV10 single point with band energies, 2 runs (12 atoms, 25 k-points): 14 s (bands at 10 k-points) and 22 s (bands at 8 k-points) on 4 vCPUs (Intel Xeon).", "r²SCAN+rVV10+SOC single point with band energies (12 atoms, 24 k-points, bands at 10 k-points): 23 s on 16 vCPUs (Intel Xeon).", "Together these used 26 vCPU-minutes."]}}